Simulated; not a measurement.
{"formula": "Tl2MnGeSe4", "space_group": "I-42m", "property": "effective masses", "method": {"name": "r²SCAN+rVV10 without spin–orbit coupling or phonons, as the bare bands' conductivity masses, averaged over each edge's carriers at 300 K", "program": "The DFT code and BoltzTraP2 26.3.1", "known_error": "We have no test on magnets, whose masses depend strongly on the functional."}, "notes": ["A carrier's mass is the harmonic mean over directions.", "The distance to the next band is the least at one k-point, among the states within 0.1 eV of the edge.", "Spin–orbit coupling on its heavy atoms can change the masses markedly.", "The moments are held in their order, which a real crystal may have lost at 300 K. Another order, even of nearly the same energy, can halve or double a heavy mass.", "The remaining notes are on the crystal's structure and ground state.", "Without a U, the gap in r²SCAN+rVV10 of a compound with moments on an open d shell can be several times too narrow.", "With spin–orbit coupling a gap in r²SCAN+rVV10 is usually too narrow, so it needn't be nearer the real one than the gap without.", "r²SCAN+rVV10 can choose the wrong magnetic order, or give one to a crystal that really has none."], "caution": "The crystal's structure or ground state is in some doubt; see the notes after the results.", "values": {"electron_mass_mₑ": 0.42, "electron_density_of_states_mass_mₑ": 0.41, "effective_density_of_conduction_states_at_300_K_per_cm3": 6.5e+18, "distance_to_the_next_conduction_band_of_its_spin_eV": 1.13, "hole_mass_mₑ": 0.78, "hole_masses_by_direction_mₑ": {"in the ab plane": 0.56, "along c": 4.3}, "hole_density_of_states_mass_mₑ": 1.1, "effective_density_of_valence_states_at_300_K_per_cm3": 3e+19, "distance_to_the_next_valence_band_of_its_spin_eV": 0.11}, "structure": {"cell": {"a": 8.008, "c": 6.549}, "sites": [["Tl", "4c", 0, 0.5, 0], ["Mn", "2a", 0, 0, 0], ["Ge", "2b", 0, 0, 0.5], ["Se", "8i", 0.1635, 0.1635, 0.2713]], "relaxed_in": "r²SCAN+rVV10", "starting_structure": "a calculated one, made by putting other elements into a structure from the Materials Project or the Crystallography Open Database and relaxing it with the learned potential PET-OMat"}, "ground_state": {"method": "r²SCAN+rVV10", "program": "dft", "energy_above_hull_meV_per_atom": 0, "magnetic_order": "antiferromagnetic"}, "notes_on_the_results": {"notes": ["The magnetic cell is twice as large as the crystal's primitive cell. That folds the bands, so the next band can be the same one, brought from another wavevector.", "The remaining notes are on the crystal's structure and ground state.", "In its magnetic order, a distortion shifts atoms by up to 0.01 Å, which is averaged out in the structure that is given."]}, "run_times": {"this_property": ["r²SCAN+rVV10 single point with band energies, 6 runs (16 atoms, 108 k-points, spin-polarised): from 43 s (bands at 39 k-points) to 3.4 min (bands at 320 k-points) on 16 vCPUs (AMD EPYC), summing to 11 min.", "BoltzTraP2, band interpolation and Boltzmann transport (16 atoms, 8 bands, 534 irreducible k-points): 15 s on 4 vCPUs (Intel Xeon).", "Together these used 3.1 vCPU-hours."]}}